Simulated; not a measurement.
{"formula": "Zr4CoZn3", "space_group": "P4/mmm", "property": "Bader charges", "method": {"name": "r²SCAN, with Bader's analysis of the density", "program": "our DFT code", "known_error": "In our tests on over 100 crystals, our DFT code's and VASP's mean charges of an element differed by 0.01 e in the median, and by about 0.3 e at most, in perchlorates, where our DFT code's match a calculation with all the electrons."}, "notes": ["Sites are numbered by element in the order of the structure's list, and are given only where an element's atoms differ by 0.05 e or more.", "A Bader charge is not an oxidation state: in a salt it's usually smaller, and in an alloy it also counts how the atoms share the space.", "Our own script averages the atoms' charges, and gives any maximum of the density on a bond between two like atoms of a non-metal or metalloid to those atoms.", "Electrons between the atoms, as in an electride, count as an atom's unless the density has a maximum there.", "The remaining notes are on the crystal's structure and ground state.", "r²SCAN puts the magnetic metals Cr, Fe and Co too low in energy beside many of their compounds, so one that has been made can seem unstable, most of all where that element is among its competing phases.", "r²SCAN can give a metal moments that are too large, or that the real one lacks, and can choose the wrong order."], "structure": {"cell": {"a": 3.28, "c": 13.328}, "sites": [["Zr", "2g", 0, 0, 0.1182], ["Zr", "2g", 0, 0, 0.3727], ["Co", "1c", 0.5, 0.5, 0], ["Zn", "1d", 0.5, 0.5, 0.5], ["Zn", "2h", 0.5, 0.5, 0.2453]], "relaxed_in": "r²SCAN", "starting_structure": "a calculated one from the Alexandria database"}, "values": {"mean_charges_e": {"Zr": 1.15, "Co": -1.29, "Zn": -1.1}, "charges_of_unlike_sites_e": {"Zr1": 1.19, "Zr2": 1.1}, "mean_basin_volumes_Å3": {"Zr": 16.3, "Co": 19.0, "Zn": 19.7}}, "ground_state": {"method": "r²SCAN", "program": "our DFT code", "energy_above_hull_meV_per_atom": 12, "magnetic_order": "antiferromagnetic"}, "run_times": {"this_property": ["Our DFT code, r²SCAN single point with Bader charges (16 atoms, 338 k-points, spin-polarised): 35 s on 16 vCPUs (AMD EPYC)."]}}